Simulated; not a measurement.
{"material": "amorphous B₆₆H₃₄ at 1.306 g/cm³", "family": "covalent amorphous films", "design": {"base": "B", "second": "H", "second_percent": 34, "third": null, "third_percent": 0, "fourth": null, "fourth_percent": 0, "packing": 65}, "nominal_atomic_percent": {"B": 66.0, "H": 34.0}, "method": "One cell of this glass, which learned potentials quenched from the melt and DFT then relaxed. One cell's values scatter about the glass's. Springs hindered gas molecules from forming while it was hot, and where there is Si they also hinder any O from bonding to C or H. The density is an input. So fast a quench leaves far more dangling bonds than a real film has, and the composition may really crystallise or unmix. VASP then calculated the cells in r²SCAN+rVV10 at one k-point, without spin. A cell counts as relaxed if no force is over 0.15 eV/Å. A learned potential proposes how the ions follow a strain or a field, and directions in which it slides are pinned. That can leave one cell's modulus a fifth too high. The moduli are Voigt's averages, an upper bound. Neighbours are counted within 0.4 Å of the sum of their covalent radii but not across four-membered rings, and their means are over the atoms other than hydrogen. The mean bond length averages each kind of bond's median, and leaves out bonds to hydrogen. The formation energy is from the elements' crystals and molecules, whose runs had their own cutoff and k-meshes, with no correction. The electrons' responses are plain r²SCAN's. The spectrum is of independent electrons on a finer mesh, with the empty bands raised by HSE06's shift. The index is at 633 nm, from ε∞ in a finite field, with that spectrum's dispersion. A defect's absorption can pull a cell's index below √ε∞.", "check_against_measurements": {"summary": "Against measurements on deposited films, at their measured densities, this method's mean error, and its root-mean-square error in a change, were: Young's modulus 15% high and 31% (9 cases, and 4 with no value); index 31% high and 76% (10 cases, and 7 with no value); dielectric constant κ 4% low and 23% (13 cases, and 1 with no value). Over amorphous materials of all sorts, they were 1% high and 2% for 50 bond lengths, and 1% high and 13% for 53 coordination numbers. The index did no better than predicting no change. No formation energy or thermal conductivity was compared.", "properties": {"Young's modulus": {"bar": "missed, with an error in a change of 31%, against a bar of 22% and 143% for predicting no change", "least_change_taken_as_resolved": "37%"}, "dielectric constant κ": {"bar": "missed, with an error in a change of 23%, against a bar of 15% and 40% for predicting no change", "least_change_taken_as_resolved": "27%"}, "mean bond length": {"bar": "missed, with an error in a change of 2.7% among films, against a bar of 2% and 22% for predicting no change", "least_change_taken_as_resolved": "4%"}, "mean coordination number": {"bar": "missed, with an error in a change of 13% (15% among films), against a bar of 10% and 69% for predicting no change", "least_change_taken_as_resolved": "17%"}}, "failed": {"refractive index": "an error in a change of 76%, against a bar of 3.5% and 18% for predicting no change"}}, "atoms_in_the_cell": {"B": 86, "H": 44}, "density_g_per_cm3": 1.306, "youngs_modulus_gpa": 47.83, "mean_coordination": 6.058, "mean_bond_length_angstrom": 1.79, "formation_energy_ev_per_atom": 0.031, "pressure_gpa": -0.508, "bulk_modulus_gpa": 28.147, "shear_modulus_gpa": 19.654, "failures": [], "structure_from_the_learned_potential": {"cubic_cell_side_angstrom": 10.739, "positions_angstrom": {"B": [[7.783, 4.962, 3.356], [0.595, 1.565, 5.512], [8.574, 3.215, 2.599], [10.695, 3.157, 6.367], [2.356, 1.853, 5.562], [9.149, 5.258, 4.5], [9.579, 0.584, 2.814], [0.729, 7.621, 1.177], [5.919, 7.471, 2.992], [0.69, 4.883, 6.381], [8.799, 8.829, 3.989], [0.992, 6.0, 1.307], [10.641, 2.724, 4.488], [0.271, 9.695, 10.046], [2.857, 2.989, 6.707], [8.503, 6.265, 5.786], [6.66, 2.159, 10.504], [6.889, 6.696, 5.417], [6.532, 10.018, 10.686], [7.392, 6.528, 2.439], [10.583, 4.384, 4.914], [1.741, 0.521, 4.668], [10.03, 10.048, 3.915], [0.128, 2.493, 9.815], [0.275, 10.373, 2.435], [1.69, 0.607, 2.939], [1.021, 7.044, 10.258], [10.265, 7.021, 9.349], [1.405, 3.725, 7.475], [9.676, 8.08, 1.265], [5.442, 10.648, 1.202], [1.08, 3.937, 9.185], [9.586, 2.156, 3.298], [9.633, 0.966, 4.658], [7.085, 3.682, 2.375], [0.261, 1.298, 2.112], [9.446, 9.353, 0.072], [8.184, 8.051, 5.547], [9.292, 4.666, 0.166], [2.335, 4.941, 1.061], [2.675, 3.523, 4.815], [9.46, 7.121, 4.331], [2.65, 4.034, 10.29], [6.485, 0.813, 2.382], [10.622, 5.432, 9.636], [6.291, 5.893, 3.847], [5.544, 1.667, 1.096], [0.216, 9.291, 1.062], [5.62, 3.554, 1.598], [10.101, 5.342, 1.667], [1.516, 8.674, 10.73], [1.542, 5.013, 4.859], [7.251, 8.801, 2.928], [1.745, 2.534, 10.33], [8.952, 7.714, 10.401], [1.072, 3.813, 3.694], [8.192, 10.513, 0.328], [2.418, 4.64, 6.331], [8.181, 0.659, 1.813], [4.447, 2.514, 2.131], [9.775, 8.701, 9.18], [7.057, 10.032, 1.682], [1.491, 2.142, 4.044], [5.803, 8.817, 4.087], [10.163, 6.629, 0.38], [1.373, 2.054, 6.998], [7.215, 2.159, 1.496], [0.76, 8.305, 9.107], [9.918, 3.883, 9.463], [7.331, 9.372, 4.695], [5.581, 0.743, 10.34], [7.305, 0.642, 9.82], [1.096, 9.878, 3.915], [9.083, 6.03, 2.895], [2.19, 3.264, 1.068], [9.871, 3.688, 1.512], [6.348, 8.318, 5.71], [8.305, 1.606, 0.244], [8.783, 7.725, 2.682], [1.661, 5.407, 10.233], [7.439, 5.081, 5.08], [0.195, 10.597, 5.323], [0.466, 2.497, 0.933], [0.883, 4.238, 2.025], [9.546, 2.799, 0.092], [5.397, 7.249, 4.72]], "H": [[3.731, 3.983, 9.812], [5.359, 5.174, 3.683], [7.638, 0.59, 8.676], [10.664, 1.542, 9.158], [8.151, 4.991, 0.063], [1.302, 1.171, 7.779], [9.18, 9.114, 8.241], [4.944, 9.609, 3.882], [9.649, 2.94, 6.886], [0.54, 0.037, 9.669], [4.206, 2.012, 3.155], [6.304, 8.978, 10.15], [3.053, 2.641, 1.748], [6.244, 1.004, 3.532], [2.712, 0.531, 2.352], [2.224, 6.376, 9.697], [4.675, 0.769, 9.569], [3.239, 5.439, 6.647], [1.651, 8.829, 3.988], [0.09, 10.044, 6.363], [3.694, 3.677, 4.235], [6.992, 4.157, 5.678], [9.198, 3.866, 8.523], [1.413, 8.282, 8.112], [2.905, 0.634, 5.377], [7.847, 7.301, 10.286], [5.471, 4.384, 0.756], [7.109, 6.341, 1.303], [5.981, 8.68, 6.777], [4.329, 6.866, 5.056], [8.921, 6.131, 6.883], [0.181, 5.802, 6.932], [3.905, 2.797, 7.236], [6.557, 3.158, 9.871], [2.679, 8.898, 0.094], [4.451, 10.11, 1.575], [10.605, 7.307, 4.612], [8.689, 1.133, 5.354], [8.724, 8.388, 6.55], [1.862, 6.028, 4.32], [5.112, 7.4, 2.12], [7.395, 10.486, 5.082], [3.244, 5.482, 1.603], [2.329, 1.562, 9.982]]}}, "structure_relaxed_by_dft": {"cubic_cell_side_angstrom": 10.739, "positions_angstrom": {"B": [[7.774, 4.913, 3.446], [0.613, 1.499, 5.549], [8.608, 3.205, 2.571], [10.722, 3.132, 6.42], [2.361, 1.803, 5.539], [9.134, 5.274, 4.595], [9.569, 0.625, 2.784], [0.69, 7.618, 1.222], [5.988, 7.425, 2.944], [0.708, 4.864, 6.438], [8.746, 8.84, 3.945], [0.931, 6.045, 1.537], [10.596, 2.677, 4.61], [0.27, 9.712, 10.059], [2.901, 2.974, 6.63], [8.467, 6.306, 5.839], [6.687, 2.223, 10.469], [6.85, 6.702, 5.442], [6.505, 10.06, 10.63], [7.392, 6.363, 2.444], [10.541, 4.36, 5.014], [1.73, 0.464, 4.68], [10.002, 10.032, 3.889], [0.182, 2.509, 9.795], [0.258, 10.336, 2.421], [1.693, 0.557, 2.938], [1.031, 6.988, 10.155], [10.27, 7.102, 9.139], [1.466, 3.671, 7.482], [9.621, 8.054, 1.24], [5.42, 10.709, 1.165], [1.244, 3.836, 9.188], [9.544, 2.175, 3.402], [9.671, 0.937, 4.668], [7.069, 3.654, 2.464], [0.305, 1.307, 2.121], [9.417, 9.375, 0.065], [8.166, 8.11, 5.527], [9.376, 4.778, 0.159], [2.287, 5.002, 1.112], [2.635, 3.505, 4.772], [9.399, 7.134, 4.4], [2.634, 4.06, 10.325], [6.498, 0.821, 2.346], [10.494, 5.623, 9.707], [6.286, 5.861, 3.843], [5.611, 1.692, 1.057], [0.158, 9.284, 1.069], [5.721, 3.425, 1.493], [10.101, 5.284, 1.824], [1.466, 8.616, 0.013], [1.484, 4.993, 4.887], [7.226, 8.863, 2.908], [1.808, 2.522, 10.381], [8.965, 7.715, 10.351], [1.027, 3.776, 3.735], [8.165, 10.539, 0.278], [2.433, 4.617, 6.313], [8.214, 0.675, 1.757], [4.44, 2.441, 2.208], [9.788, 8.762, 9.163], [7.044, 10.056, 1.651], [1.462, 2.084, 4.024], [5.784, 8.789, 4.011], [10.055, 6.485, 0.518], [1.438, 2.008, 7.005], [7.239, 2.231, 1.491], [0.767, 8.356, 9.067], [10.077, 3.967, 9.413], [7.3, 9.403, 4.67], [5.585, 0.8, 10.296], [7.315, 0.681, 9.77], [1.072, 9.84, 3.88], [9.051, 6.017, 2.976], [2.132, 3.31, 1.122], [9.87, 3.687, 1.488], [6.321, 8.333, 5.657], [8.312, 1.658, 0.198], [8.708, 7.698, 2.652], [1.597, 5.385, 10.284], [7.422, 5.092, 5.154], [0.187, 10.522, 5.309], [0.488, 2.509, 0.95], [0.848, 4.222, 2.083], [9.604, 2.815, 0.078], [5.394, 7.238, 4.695]], "H": [[3.748, 4.13, 9.919], [5.35, 5.152, 3.67], [7.566, 0.659, 8.605], [10.696, 1.624, 9.049], [8.222, 4.999, 10.716], [1.463, 1.109, 7.779], [9.173, 9.176, 8.237], [4.894, 9.547, 3.789], [9.703, 2.832, 6.945], [0.61, 0.046, 9.723], [4.24, 1.987, 3.267], [6.222, 9.047, 10.072], [3.111, 2.7, 1.784], [6.242, 0.978, 3.495], [2.732, 0.496, 2.366], [2.18, 6.439, 9.746], [4.687, 0.865, 9.518], [3.24, 5.435, 6.621], [1.659, 8.809, 3.956], [0.113, 9.93, 6.337], [3.643, 3.69, 4.173], [6.936, 4.192, 5.767], [9.382, 3.955, 8.456], [1.489, 8.422, 8.122], [2.889, 0.57, 5.372], [7.891, 7.239, 10.191], [5.446, 4.288, 0.722], [7.139, 6.115, 1.309], [5.949, 8.721, 6.718], [4.308, 6.861, 4.978], [8.852, 6.227, 6.959], [0.269, 5.82, 6.987], [3.973, 2.765, 7.105], [6.541, 3.184, 9.789], [2.643, 8.792, 0.089], [4.424, 10.158, 1.497], [10.537, 7.335, 4.696], [8.726, 1.135, 5.363], [8.67, 8.522, 6.515], [1.749, 6.021, 4.343], [5.148, 7.342, 2.101], [7.31, 10.503, 5.11], [3.238, 5.512, 1.626], [2.411, 1.534, 10.107]]}}, "run_times": ["melt and quenches on learned NEPs in LAMMPS, and an anneal on PET-MAD-S 1.6, 6 runs (130 to 132 atoms): 7,586 to 12,873 s each on 4 vCPUs (AMD EPYC).", "r²SCAN+rVV10 relaxation in VASP, 4 runs (130 to 132 atoms): 491 to 1,423 s each on 16 vCPUs (AMD EPYC, Intel Xeon).", "r²SCAN response to a field in VASP, 3 runs (130 to 132 atoms): 915 to 1,431 s each on 16 vCPUs (AMD EPYC).", "r²SCAN response to a field in VASP (again, by damped steps, as the Born charges had missed their sum rule), 3 runs (130 to 132 atoms): 2,163 to 4,409 s each on 16 vCPUs (AMD EPYC).", "r²SCAN+rVV10 force constants in VASP, with no result: 401 s on 16 vCPUs (AMD EPYC).", "r²SCAN+rVV10 elastic constants in VASP, with no result: 298 s on 16 vCPUs (Intel Xeon).", "HSE06 levels in VASP, 3 runs (130 to 132 atoms): 72 to 78 s each on 16 vCPUs (AMD EPYC, Intel Xeon).", "r²SCAN optical spectrum in VASP, 3 runs (130 to 132 atoms): 284 to 379 s each on 16 vCPUs (AMD EPYC).", "r²SCAN+rVV10 force constants in VASP, 2 runs (132 atoms): 1,042 to 1,216 s each on 16 vCPUs (AMD EPYC).", "r²SCAN+rVV10 elastic constants in VASP, 3 runs (130 to 132 atoms): 688 to 1,419 s each on 16 vCPUs (AMD EPYC, Intel Xeon)."]}